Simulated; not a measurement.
{"formula": "ZnGeAs2", "space_group": "I-42d", "property": "band gap's change with temperature", "method": {"name": "the non-adiabatic theory of Allen, Heine and Cardona, with r²SCAN's electrons and harmonic phonons from displaced atoms in a supercell, and a learned potential's thermal expansion", "program": "VASP 6.6.1, with our DFT code for the Born charges, the electronic permittivity and the expansion's effect on the gap; UPET 0.3.1 for the learned potentials; phonopy 4.13.0 to test the phonons; and our own scripts for the force constants, the longest polar waves, Fröhlich's estimate and the expansion", "known_error": "In our tests on tetrahedral group IV, III–V and II–VI semiconductors, 12 slopes near 300 K were typically 12% off measurement, mostly too gentle, and 15 zero-point shifts 40% off (most against the values in Miglio et al., arXiv:2011.12765), mostly too large in size, but other crystals may err far more: in LiH the method missed nearly all of the gap's measured fall from 0 to 300 K."}, "notes": ["Each shift, and each change of the cell, is from the static crystal, whose atoms are at rest. A band edge's shift is positive upward in energy. The edges' wave vectors are the ground state's, and a real or warm crystal may order its valleys otherwise. Excitons, spin–orbit coupling and the phonons' anharmonicity are left out.", "The thermal expansion is by the quasi-harmonic approximation to first order, in the learned potential PET-OMAD, on a structure that the potential relaxed and DFT didn't. Its strains are put on the cell that is given, and DFT gives their effect on the gap.", "Such potentials' expansions are typically 10 to 20% off measurement, and sometimes far more, and they often err on which axis expands more.", "The phonons were calculated in one supercell, of 64 atoms and with one wave vector for its electrons, and interpolated to a mesh of 16×16×16, with a correction for longer polar waves.", "Fröhlich's binding, αħω, is what the field of the polar phonons alone would give a carrier at its band edge, and is only for comparison. Its mass is the square of the mean of √m over directions and over the edge's bands, a polar phonon's energy from the edge.", "The gap at 300 K is the ground state's gap plus the shift, so it has that gap's error."], "caution": "The crystal's structure or ground state is in some doubt; see the notes after the results.", "structure": {"cell": {"a": 5.672, "c": 11.203}, "sites": [["Zn", "4a", 0, 0, 0], ["Ge", "4b", 0, 0, 0.5], ["As", "8d", 0.2509, 0.25, 0.125]], "relaxed_in": "r²SCAN", "starting_structure": "a measured one from the Crystallography Open Database"}, "values": {"slope_at_300_K_meV_per_K": -0.33, "zero_point_shift_meV": -53, "shift_at_300_K_meV": -121, "change_from_0_to_300_K_meV": -68, "band_gap_at_300_K_in_r²SCAN_eV": 0.48, "by_vibrations_at_a_fixed_lattice": {"slope_at_300_K_meV_per_K": -0.18, "zero_point_shift_meV": -25, "shift_at_300_K_meV": -64}, "by_thermal_expansion": {"slope_at_300_K_meV_per_K": -0.15, "zero_point_shift_meV": -29, "shift_at_300_K_meV": -56}, "valence_edge_at_a_fixed_lattice": {"at": "Γ", "slope_at_300_K_meV_per_K": 0.08, "zero_point_shift_meV": 12, "shift_at_300_K_meV": 30}, "conduction_edge_at_a_fixed_lattice": {"at": "Γ", "slope_at_300_K_meV_per_K": -0.1, "zero_point_shift_meV": -12, "shift_at_300_K_meV": -35}, "frohlich_coupling": {"hole": 0.073, "electron": 0.032}, "frohlich_binding_meV": {"hole": 2, "electron": 1}, "frohlich_mass_m_e": {"hole": 0.22, "electron": 0.042}, "mean_electronic_permittivity": 13.6, "mean_static_permittivity": 15.1, "mean_polar_phonon_meV": 33, "mean_phonon_meV": 22, "rms_displacement_along_one_axis_pm": {"Zn": {"0 K": 4.7, "300 K": 10.6}, "Ge": {"0 K": 4.1, "300 K": 8.7}, "As": {"0 K": 4.1, "300 K": 8.8}}, "volume_change_in_a_learned_potential_percent": {"0 K": 0.46, "300 K": 0.96}, "axes_change_at_300_K_in_a_learned_potential_percent": {"a": 0.25, "c": 0.45}}, "measured": ["The measured band gap is about 1.15 eV, at an unstated temperature, by optical absorption and transmission, on an epitaxial film, taken here to be of the form with space group I-42d (Solomon et al., Journal of Applied Physics, 1989).", "A measured gap includes the effects of vibrations and of spin–orbit coupling, which usually narrow it, and an optical one is lower again by the exciton's binding. Where the gap is indirect, a value that isn't said to be direct or indirect may be the lowest direct gap.", "Measured: band gap 1.15 eV (chalcopyrite, at Γ).", "Measured: band gap 1.15 eV.", "Measured: band gap 1.16 eV (thermal gap, extrapolated to 0 K, conductivity)."], "ground_state": {"method": "r²SCAN", "program": "our DFT code", "energy_above_hull_meV_per_atom": 0, "band_gap_eV": 0.6, "magnetic_order": "none"}, "notes_on_the_results": {"notes": ["A second learned potential, PET-MAD, gives its own expansion, likewise of a structure that it relaxed, which moves the gap by −25 meV at 0 K and −50 meV at 300 K, with a slope of −0.137 meV/K.", "Halving that mesh moves the shifts at 0 and 300 K by 2 and 1 meV, and the slope by 0.01 meV/K.", "In VASP's runs for the vibrations, the gap between the wave vectors of the ground state's edges is 0.59 eV before any shift.", "The remaining notes are on the crystal's structure and ground state.", "Only estimates put some other structures of this formula higher, so one may still be lower. They rest partly on a stored DFT result in our DFT code's r²SCAN+rVV10, shifted by a fit to the scale of our DFT code's r²SCAN, and partly on a structure that a learned potential relaxed, and DFT didn't.", "At its size, the gap in r²SCAN is typically 20 to 40% too narrow, by our tests, and can be under half the real one."]}, "run_times": {"this_property": ["Our DFT code, r²SCAN single point, 8 runs (8 atoms, 200 k-points): 18 to 27 s each on 4 vCPUs (Intel Xeon), summing to 3.0 min.", "Our DFT code, r²SCAN DFPT permittivity and Born charges with their ground state (8 atoms, 200 k-points, 4,320-point k-mesh for the field's response in a reduced basis): 23 min on 32 vCPUs (Intel Xeon).", "The learned potential PET-OMAD, relaxation, and quasi-harmonic phonons in supercells (8-atom unit cell): 1.7 min on 4 vCPUs (Intel Xeon).", "Our DFT code, r²SCAN single point with band energies, 7 runs (8 atoms, 147 k-points, bands at 37 k-points): 24 to 42 s each on 4 vCPUs (Intel Xeon), summing to 3.8 min.", "The learned potential PET-MAD, relaxation, and quasi-harmonic phonons in supercells (8-atom unit cell): 2.6 min on 4 vCPUs (AMD EPYC)."]}}